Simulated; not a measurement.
{"formula": "Hf3Pd2ZnAl3", "space_group": "P-62m", "property": "electric field gradients and quadrupole couplings", "method": {"name": "r²SCAN", "program": "our DFT code", "known_error": "In our tests on 74 crystals, 83 quadrupole couplings of various elements lay typically 10% from the measured ones, and within 25% four times in five, though small ones can be far off."}, "notes": ["The gradients are for atoms at rest. Vzz is the tensor's principal value of largest size. A coupling is the size of eQVzz/h, for the isotope's tabulated quadrupole moment Q (Stone, IAEA, INDC(NDS)-0833, 2021).", "Spin–orbit coupling is left out, which can move the gradients at and beside Hf. In our tests it moved some heavy elements' by next to nothing, and Bi's in Bi₂Se₃ by over half.", "The gradient at Pd is what is left of large parts that cancel. In our repeats of gradients over 0.3 × 10²¹ V/m² that passed our other checks, our DFT code's and VASP's sizes differed by over a quarter at 3 of 36 sites of Pd and 12 of 55 of Pt."], "caution": "Some of these results are doubtful; see the notes after them.", "structure": {"cell": {"a": 6.949, "c": 3.718}, "sites": [["Hf", "3f", 0.4047, 0, 0], ["Pd", "2d", "1/3", "2/3", 0.5], ["Zn", "1a", 0, 0, 0], ["Al", "3g", 0.7493, 0, 0.5]], "relaxed_in": "r²SCAN", "starting_structure": "a calculated one from the Alexandria database"}, "values": {"sites": {"Hf": {"Vzz_1e21_V_per_m2": -14.7, "asymmetry": 0.88, "isotope": "177Hf", "quadrupole_coupling_size_MHz": 1201, "highest_NQR_line_MHz": 236}, "Pd": {"Vzz_1e21_V_per_m2": 3.65, "asymmetry": 0.0, "isotope": "105Pd", "quadrupole_coupling_size_MHz": 58.3, "highest_NQR_line_MHz": 17.5}, "Zn": {"Vzz_1e21_V_per_m2": 0.73, "asymmetry": 0.0, "isotope": "67Zn", "quadrupole_coupling_size_MHz": 2.16, "highest_NQR_line_MHz": 0.647}, "Al": {"Vzz_1e21_V_per_m2": -1.52, "asymmetry": 0.35, "Vzz_axis": "at right angles to c", "isotope": "27Al", "quadrupole_coupling_size_MHz": 5.38, "highest_NQR_line_MHz": 1.58}}}, "ground_state": {"method": "r²SCAN", "program": "our DFT code", "energy_above_hull_meV_per_atom": 90, "magnetic_order": "none"}, "notes_on_the_results": {"notes": ["By Löwdin's projections, Al's p orbital along the axis of Vzz holds 0.95 electrons, and the two across it 0.87 each on average. These counts move charge from anions to cations, so they compare only between sites with like neighbours, and to about 0.03 electron. In our tests an imbalance of under 0.2 electron followed the gradient poorly.", "At Hf, Pd and Zn, a coarser mesh of k-points may change the gradient by up to a quarter, or by 0.04 × 10²¹ V/m² where it is small.", "Where the asymmetry is near 1, Vzz's sign and axis say little.", "The remaining notes are on the crystal's structure and ground state.", "Started from a learned potential's guess instead, DFT relaxes the crystal into another form, with space group P-62m and 17.17 Å³ per atom, which is 8 meV per atom lower, and which the energy above the hull doesn't count."]}, "run_times": {"this_property": ["Our DFT code, r²SCAN single point with electric field gradients (9 atoms, 3,168 k-points): 21 s on 16 vCPUs (AMD EPYC).", "Our DFT code, r²SCAN single point with electric field gradients (9 atoms, 1,377 k-points): 45 s on 4 vCPUs (Intel Xeon).", "Our DFT code, r²SCAN single point (9 atoms, 637 k-points): 34 s on 4 vCPUs (Intel Xeon).", "Together these used 11 vCPU-minutes."]}}